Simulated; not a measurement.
{"title": "A matched pair for the selective deposition of Co: CoCp₂, with no inhibitor, on Cu(111) and on Si₃N₄", "precursor": "CoCp₂ [bis(cyclopentadienyl)cobalt]", "co-reactant": "H₂ [hydrogen]", "series": ["Selective deposition: each precursor, with no inhibitor, on two surfaces. The first is bare Cu(111), and the second is amorphous Si₃N₄ with 4.3 NH₂ and 4.3 NH per nm²", "Selective deposition: CoCp₂ [bis(cyclopentadienyl)cobalt], with no inhibitor, on two surfaces. The first is bare Cu(111), and the second is each member in turn"], "method": "Plane-wave PAW DFT, on periodic slabs. Learned potentials quenched any glass and proposed the poses and paths, and r²SCAN+rVV10 refined the lowest, so it gives the structures, bond lengths and charges. The other functionals' energies are single points on those structures, with hybrids only where the slab has a gap. A lower pose or path may exist, and only a few sorts of first reaction were searched.", "known_errors": "Such calculations failed our test of whether they predict a measured selectivity. A kinetic rule, which we fixed beforehand, turned their energies into a call of growth on one surface, on the other, or with no selectivity. It was right for 22 of 50 published cases (44%), where always saying “no selectivity” is right for 25. Of the 25 selective cases it got 6 and had 3 backwards, and it called 9 of the other 25 selective. Where all the functionals agreed it was right for 19 of 38. On 24 further cases it got 11, as does that same guess. This tests the slabs, the energies and that rule together, and says nothing of any one energy's accuracy. The simpler comparisons of rates that are given here weren't tested themselves, and neither they nor the methods' agreement should be read as a forecast of whether or where a film grows. Each surface is one small, ideal patch, which is taken to stay as it is. A rate is that of the most reactive site that was found, however scarce, so a face with few such sites can seem as reactive as one with many. Steps, grain boundaries, dirt, later reactions, the precursor's decomposition in the gas and the growth of nuclei are left out, so a ratio of first steps' rates isn't a film's selectivity. This method's transition states missed our check against measurements: r²SCAN+rVV10 put 18 of 19, mostly of small molecules on silicon and metals, lower against the gas than experiments do, and was off by 0.38 eV on average (76% of their mean size, or 3.7 decades in a rate at 250 °C), and rev-vdW-DF2 by 0.30 eV (59%). A second check judged r²SCAN+rVV10's mean errors by pass marks that we fixed beforehand. Its measurements are mostly of small molecules, and its desorptions mostly of weakly bound ones, near 200 K. The 55 free-energy barriers to desorption from metals were 22% off, mostly too high, which passes, but is no better than guessing one value for all (rev-vdW-DF2 was 30% off, mostly too low, and misses). Without Au and Ag r²SCAN+rVV10's error is 32%, which would miss. The 31 on bare oxides and graphite were 18% off, which passes (rev-vdW-DF2 was 29% off, and misses). The 20 prefactors of desorption were 1.5 decades off, mostly too high, which only just passes, but is no better than guessing one value for all. The 16 free-energy barriers to a first reaction on metals were 26% off, mostly too low, which misses (rev-vdW-DF2 was 26% off, mostly too low, and misses). The 14 free-energy barriers to a layer's decomposition on metals were 51% off, mostly too high, which misses, and is no better than guessing one value for all (rev-vdW-DF2 was 50% off, and misses). The worst was four times too high, in a perfect layer that left its fragments no free site, and 3 more layers gave no value. The 10 chances that a precursor reacts at a collision were 4.2 decades off, too high in 8, which misses, and is no better than guessing one value for all (rev-vdW-DF2 was 4.0 decades off, too high in 8, and misses). About half of those references are our estimates from the dose that saturates a face, whereas the calculation is for its best site. The 12 chances that H₂ or CH₄ reacts at a collision with a metal were 1.6 decades off, too high in 12, which passes (rev-vdW-DF2 was 1.0 decades off, too high in 10, and passes). The 43 full layers' densities were 27% off, which misses. On metals the outcome was right for 42 of 43 molecules that react on heating, and 18 of 27 that leave whole, which misses. Another 5 of its slowest cases hadn't ended. No rate was checked for a precursor of Mo, Ru or Hf, on a native oxide, or for any precursor on a layer. The Si₃N₄ slab isn't in its lowest form. The values here count from the slab as it was prepared, unless they say otherwise.", "definitions": "Energies are electronic ones, in eV, with no zero-point term. A binding energy, a top and a reaction energy count from the surface and the molecule apart, and are negative where they lie lower. A reaction's top is its highest saddle, or what stands in for one, and its products may lie higher still. Its barrier is that top above the whole molecule's bound state, as it's given. No barrier was searched between that state and the gas or a path's start, so the desorption barrier is taken as the binding's size. A reaction's values are those of the site where its path was followed, and its product may lie lower at another. A table of the fastest reaction's rates takes each method's own fastest at each temperature. A star marks what is bound to the surface, and ·H a molecule or ligand that has taken up a hydrogen.", "rates": {"about": "Rates are by transition-state theory, from each named method's energies on r²SCAN+rVV10's structures, with a value for each temperature. The spread is the range of the methods' logarithms. rev-vdW-DF2 and optB88-vdW are close kin, so their agreement shows little. Gases are ideal, with their translation, rigid rotation, symmetry number and spin. Calculated vibrations are r²SCAN+rVV10's harmonic ones, of the whole molecule and of the surface's light atoms that it engages. A small imaginary one counts as real, and any under 50 cm⁻¹ is raised to that. Estimated vibrations come from a rule of ours, which turns a gas's rigid motions into soft vibrations and is fitted to calculated ones, so their prefactors are only typical ones. On 919 calculated states, most of them outside that fit, it misses the free energy's thermal part by 12% on average (about 13-fold in a rate at 280 °C), and by far more with bulky ligands, so it's shifted to match a like calculated state where there is one. Every site is taken to cover 0.2 nm², to match the calculated one, to ignore its neighbours and to trap each molecule that strikes it while it's empty. Desorption follows from that by detailed balance. “At once” marks a constant over kT/h, about 10¹³ s⁻¹, where this theory fails and no spread is given. A reaction's rate is how fast an unreacted site is converted for good, if that were its only reaction. A product can fall back until its by-product leaves, or until a further step uses it up, which is assumed to take a second. Only the time that a site spends unreacted is counted, so a rate can exceed that step's. An H atom that splits off an arriving molecule on a metal is assumed not to return. The rate includes the wait for a molecule, so it can't exceed the collisions, and methods that all reach that limit may still differ on the barrier. Tunnelling, other conformers and a weakly bound molecule's free gliding are left out, so the spread isn't the whole error. These are single steps on an ideal face, and not rates of growth.", "celsius": [150, 250, 350], "pressures_Pa": {"precursor": 10, "co-reactant": 100}}, "surfaces": {"Cu(111)": {"is": "bare Cu(111)", "work_function_eV": {"r²SCAN+rVV10": 4.93}}, "Si₃N₄": {"is": "amorphous Si₃N₄ with 4.3 NH₂ and 4.3 NH per nm²", "note": "This is one patch of 1.2 nm² of one glass, whose sites differ from each other and from other patches'. Its top has tetrahedra that share an edge, which may be unusually reactive.", "slab's_band_edges_from_the_vacuum_eV": {"r²SCAN+rVV10": {"highest_filled": -4.53, "lowest_empty": -0.76}, "HSE06-D3(BJ)": {"highest_filled": -5.15, "lowest_empty": -0.75}}}}, "precursor_on_the_clean_surfaces": {"Cu(111)": {"cell": "0.88 nm², 64 atoms before the gas, 4×4 k-points and 510 eV", "whole_molecule": {"held_by": "no bond or hydrogen bond, going by distances", "shortest_distances_Å": {"its C to the face's Cu": 2.84}, "bader_charge_of_the_bound_molecule_e": 0.29, "binding_energy_eV": {"r²SCAN+rVV10": -1.14, "rev-vdW-DF2": -1.07, "optB88-vdW": -1.14, "spread": "0.07 eV (6%)"}, "vibrations": "calculated", "desorption": {"log10_prefactor_per_second_at_250_C": 17.0, "log10_rate_constant_per_second": {"r²SCAN+rVV10": [4.9, 7.2, 8.8], "rev-vdW-DF2": [5.7, 7.9, 9.3], "optB88-vdW": [4.9, 7.2, 8.8], "spread": [0.8, 0.7, 0.5]}}}, "fastest_reaction_by_r²SCAN+rVV10_at_250_C": {"equation": "CoCp₂ → C₁₀H₉Co* + H*, by C–H scission", "doubts": ["Some of these results are doubtful; see the notes after them."], "sort": "scission of one of its C–H bonds", "lengths_at_its_top_Å": {"C–H, parting": 1.6}, "bader_charge_of_the_gas's_atoms_at_its_end_e": -0.29, "barrier_eV": {"r²SCAN+rVV10": 1.01, "rev-vdW-DF2": 1.07, "optB88-vdW": 1.15, "spread": "0.14 eV (14%)"}, "top_eV": {"r²SCAN+rVV10": -0.13, "rev-vdW-DF2": 0.0, "optB88-vdW": 0.01, "spread": "0.14 eV (108%)"}, "reaction_energy_eV": {"r²SCAN+rVV10": -1.13, "rev-vdW-DF2": -0.85, "optB88-vdW": -0.84, "spread": "0.29 eV (26%)"}, "vibrations": "calculated", "log10_prefactor_per_second_at_250_C": 11.8, "notes_on_the_results": {"doubts": ["By r²SCAN+rVV10 at 250 °C its H could return within a second, so its rate holds only if that H is carried off.", "Its reaction energy is that of a lower form of the product, to which no way was calculated."]}}, "log10_rate_of_the_fastest_reaction_per_site_per_second": {"r²SCAN+rVV10": [0.8, 0.5, 0.2], "rev-vdW-DF2": [-0.6, -0.7, -0.8], "optB88-vdW": [-0.8, -0.8, -0.9], "spread": [1.6, 1.3, 1.1]}, "other_reactions": [{"equation": "CoCp₂ → Co(C₅H₅)* + C₅H₅*", "doubts": ["Some of these results are doubtful; see the notes after them."], "r²SCAN+rVV10": {"top_eV": 0.15, "reaction_energy_eV": -1.71}, "notes_on_the_results": {"doubts": ["Its saddle is DFT's version of a proposed path's top, and wasn't joined to the reactants and the product, so a higher one may lie on the way.", "On its path the molecule comes near its periodic image, so the values include that contact."]}}, {"equation": "CoCp₂ → CoC₅H₅* + C₅H₅*", "no_result": "DFT followed it, but its top, its product or its rate was unsound, so its values are left out. As calculated it wasn't clearly faster than those that are given, though it might be."}]}, "Si₃N₄": {"cell": "1.16 nm², 105 atoms before the gas, 1×1 k-points and 510 eV", "whole_molecule": {"held_by": "no bond or hydrogen bond, going by distances", "shortest_distances_Å": {"its H to the face's H": 2.15}, "bader_charge_of_the_bound_molecule_e": -0.01, "binding_energy_eV": {"r²SCAN+rVV10": -0.74, "rev-vdW-DF2": -0.63, "optB88-vdW": -0.83, "HSE06-D3(BJ)": -0.79, "spread": "0.20 eV (27%)"}, "vibrations": "calculated", "desorption": {"log10_prefactor_per_second_at_250_C": 16.9, "log10_rate_constant_per_second": {"r²SCAN+rVV10": [9.4, 10.9, 11.8], "rev-vdW-DF2": [10.7, 11.9, 12.7], "optB88-vdW": [8.3, 10.0, 11.1], "HSE06-D3(BJ)": [8.8, 10.4, 11.4], "spread": [2.4, 1.9, 1.6]}}}, "fastest_reaction_by_r²SCAN+rVV10_at_250_C": {"equation": "N–H* + CoCp₂ → N–Co(C₅H₅)* + CpH", "doubts": ["Some of these results are doubtful; see the notes after them."], "sort": "exchange of its C₅H₅ with the face's N–H", "lengths_at_its_top_Å": {"N–H, parting": 1.5, "H–C, forming": 1.27, "Co–N, forming": 1.95}, "barrier_eV": {"r²SCAN+rVV10": 1.44, "rev-vdW-DF2": 1.43, "optB88-vdW": 1.35, "HSE06-D3(BJ)": 1.48, "spread": "0.13 eV (9%)"}, "top_eV": {"r²SCAN+rVV10": 0.7, "rev-vdW-DF2": 0.8, "optB88-vdW": 0.52, "HSE06-D3(BJ)": 0.69, "spread": "0.28 eV (40%)"}, "reaction_energy_with_the_by_product_in_the_gas_eV": {"r²SCAN+rVV10": 1.27, "rev-vdW-DF2": 1.72, "optB88-vdW": 1.47, "HSE06-D3(BJ)": 0.7, "spread": "1.02 eV (80%)"}, "the_same_with_the_product_settled_to_a_lower_form_which_the_rates_do_not_use_eV": {"r²SCAN+rVV10": 1.08, "rev-vdW-DF2": 1.57, "optB88-vdW": 1.32, "HSE06-D3(BJ)": 0.51, "spread": "1.06 eV (98%)"}, "desorption_barrier_of_the_by_product_eV": {"r²SCAN+rVV10": 1.48, "rev-vdW-DF2": 1.84, "optB88-vdW": 1.89, "HSE06-D3(BJ)": 0.83, "spread": "1.06 eV (72%)"}, "vibrations": "calculated", "log10_prefactor_per_second_at_250_C": 11.4, "notes_on_the_results": {"doubts": ["The total spin changes on its way, and that crossing wasn't calculated.", "A path with a saddle 0.25 eV lower was passed over, for its poorer product or its other stages."]}}, "log10_rate_of_the_fastest_reaction_per_site_per_second": {"r²SCAN+rVV10": [-10.4, -8.1, -7.0], "rev-vdW-DF2": [-14.7, -11.9, -9.3], "optB88-vdW": [-11.1, -9.5, -7.3], "HSE06-D3(BJ)": [-9.4, -7.9, -6.9], "spread": [5.3, 4.0, 2.4]}}}, "co_reactant_on_the_clean_surface": {"Cu(111)": {"cell": "0.88 nm², 64 atoms before the gas, 4×4 k-points and 510 eV", "whole_molecule": {"held_by": "no bond or hydrogen bond, going by distances", "shortest_distances_Å": {"its H to the face's Cu": 2.99}, "bader_charge_of_the_bound_molecule_e": -0.01, "binding_energy_eV": {"r²SCAN+rVV10": -0.04, "rev-vdW-DF2": -0.04, "optB88-vdW": -0.06, "spread": "0.02 eV"}, "vibrations": "calculated", "desorption": {"log10_prefactor_per_second_at_250_C": 11.4, "log10_rate_constant_per_second": {"r²SCAN+rVV10": [11.9, 11.8, 11.7], "rev-vdW-DF2": [12.0, 11.9, 11.8], "optB88-vdW": [11.8, 11.7, 11.6], "spread": [0.2, 0.2, 0.2]}}}, "fastest_reaction_by_r²SCAN+rVV10_at_250_C": {"equation": "H₂ → H* + H*", "doubts": ["Some of these results are doubtful; see the notes after them."], "sort": "scission of its H–H bond", "lengths_at_its_top_Å": {"H–H, parting": 0.91}, "bader_charge_of_the_gas's_atoms_at_its_end_e": -0.6, "barrier_eV": {"r²SCAN+rVV10": 0.37, "rev-vdW-DF2": 0.57, "optB88-vdW": 0.68, "spread": "0.31 eV (84%)"}, "top_eV": {"r²SCAN+rVV10": 0.33, "rev-vdW-DF2": 0.53, "optB88-vdW": 0.62, "spread": "0.29 eV (88%)"}, "reaction_energy_eV": {"r²SCAN+rVV10": -0.73, "rev-vdW-DF2": -0.38, "optB88-vdW": -0.28, "spread": "0.45 eV (62%)"}, "vibrations": "calculated", "log10_prefactor_per_second_at_250_C": 9.6, "notes_on_the_results": {"doubts": ["By r²SCAN+rVV10 at 250 °C its H could return within a second, so its rate holds only if that H is carried off.", "Its reaction energy is that of a lower form of the product, to which no way was calculated."]}}, "log10_rate_of_the_fastest_reaction_per_site_per_second": {"r²SCAN+rVV10": [0.7, 1.4, 1.8], "rev-vdW-DF2": [-1.7, -0.6, 0.2], "optB88-vdW": [-2.8, -1.5, -0.6], "spread": [3.5, 2.9, 2.4]}}}, "co_reactant_on_what_the_precursor_leaves_at_250_C": {"Si₃N₄": {"the_fragment": "It's the product of N–H* + CoCp₂ → N–Co(C₅H₅)* + CpH. The fragment is taken as given. By r²SCAN+rVV10 at 250 °C and 10 Pa it forms at 10^-8.1 s⁻¹ for each site. That first reaction has doubts of its own. An atom that is called the face's may be the fragment's.", "cell": "1.16 nm², 115 atoms before the gas, 1×1 k-points and 510 eV", "doubts": ["Some of these results are doubtful; see the notes after them."], "whole_molecule": {"held_by": "2 bonds between its H and the face's Co", "shortest_distances_Å": {"its H to the face's Co": 1.54}, "its_most_stretched_bond": "H–H, by 20%", "bader_charge_of_the_bound_molecule_e": -0.04, "binding_energy_eV": {"r²SCAN+rVV10": -0.39, "rev-vdW-DF2": -0.28, "optB88-vdW": -0.27, "HSE06-D3(BJ)": -0.32, "ωB97M-V": -0.27, "spread": "0.12 eV (31%)"}, "vibrations": "calculated", "desorption": {"log10_prefactor_per_second_at_250_C": 15.7, "log10_rate_constant_per_second": {"r²SCAN+rVV10": [12.3, 13.0, "at once"], "rev-vdW-DF2": ["at once", "at once", "at once"], "optB88-vdW": ["at once", "at once", "at once"], "HSE06-D3(BJ)": ["at once", "at once", "at once"], "ωB97M-V": ["at once", "at once", "at once"]}}}, "fastest_reaction_by_r²SCAN+rVV10_at_250_C": {"equation": "Co(C₅H₅)* + H₂ → CoH(C₅H₅)* + H*, with that H on an atom that held the fragment", "doubts": ["Some of these results are doubtful; see the notes after them."], "sort": "scission of its H–H bond across the fragment's bond to the face", "lengths_at_its_top_Å": {"H–H, parting": 0.99, "H–N, forming": 1.48, "Co–H, forming": 1.58}, "bader_charge_of_the_gas's_atoms_at_its_end_e": 0.06, "barrier_eV": {"r²SCAN+rVV10": 0.76, "rev-vdW-DF2": 0.77, "optB88-vdW": 0.81, "HSE06-D3(BJ)": 0.67, "ωB97M-V": 0.73, "spread": "0.14 eV (18%)"}, "top_eV": {"r²SCAN+rVV10": 0.38, "rev-vdW-DF2": 0.49, "optB88-vdW": 0.54, "HSE06-D3(BJ)": 0.35, "ωB97M-V": 0.46, "spread": "0.19 eV (50%)"}, "reaction_energy_eV": {"r²SCAN+rVV10": -0.64, "rev-vdW-DF2": -0.51, "optB88-vdW": -0.48, "HSE06-D3(BJ)": -0.73, "ωB97M-V": -0.74, "spread": "0.26 eV (41%)"}, "vibrations": "calculated", "log10_prefactor_per_second_at_250_C": 13.3, "notes_on_the_results": {"doubts": ["By r²SCAN+rVV10 at 250 °C its product mostly falls back, so its rate rests on the assumed further step, and would be higher if that is quicker.", "Its reaction energy is that of a lower form of the product, to which no way was calculated."]}}, "log10_rate_of_the_fastest_reaction_per_site_per_second": {"r²SCAN+rVV10": [-4.0, -5.1, -3.6], "rev-vdW-DF2": [-5.6, -6.3, -4.1], "optB88-vdW": [-5.9, -6.6, -4.3], "HSE06-D3(BJ)": [-2.9, -4.2, -2.3], "ωB97M-V": [-2.9, -4.1, -3.5], "spread": [3.0, 2.5, 2.0]}, "other_reactions": [{"equation": "Co(C₅H₅)* + H₂ → CoH* + CpH", "doubts": ["Some of these results are doubtful; see the notes after them."], "r²SCAN+rVV10": {"top_eV": 0.32, "reaction_energy_with_the_by_product_in_the_gas_eV": 1.42, "the_same_with_the_product_settled_to_a_lower_form_which_the_rates_do_not_use_eV": 1.27}, "notes_on_the_results": {"doubts": ["Its rate has the by-product leave before the product takes its settled form. If the two go together, the reaction may last more readily than its rate says, by up to 1.5 decades in r²SCAN+rVV10 at 250 °C."]}}], "notes_on_the_results": {"doubts": ["The face has rearranged under the bound molecule, in that 1 of its Co–N bonds parted. The binding includes that, and no barrier to it was searched for.", "The bound molecule has a bond far longer than in the gas (H–H, by 20%), so it's only loosely called whole."]}}}, "comparison": {"about": "These are calculated steps on ideal slabs, and no forecast of whether or where a film grows, even where the methods agree. A rule that we built on such steps called 22 of 50 published cases of selective deposition rightly (44%), where always saying “no selectivity” gets 25. What follows comes from the same states as the rates above. The precursor's uptake is how often an empty site gains it for at least a second. Where the bound molecule stays that long, every collision is assumed to count, less any that a calculated saddle before that state turns back. Otherwise it's the collisions times the chance of its likeliest reaction that leaves its central atom there. It has a range where a product can fall back or carry that atom off, or where the whole molecule, if it ignored its neighbours, would fill most sites but leaves within a second, as the further step that uses that state up takes a second or no time. Where r²SCAN+rVV10 has a by-product leave within that second, its calculated exit is the further step, and gives no range.", "log10_of_the_precursor's_uptake_on_Cu(111)_over_that_on_Si₃N₄": {"r²SCAN+rVV10": [11.4, 8.6, 7.2], "rev-vdW-DF2": [14.1, 11.2, 8.6], "optB88-vdW": [10.4, 8.7, 6.5], "spread": [3.7, 2.6, 2.1]}, "at_250_C": "By r²SCAN+rVV10, on Cu(111) the precursor is taken up by reacting (CoCp₂ → C₁₀H₉Co* + H*, by C–H scission), at about 10^1 s⁻¹. On Cu(111) that holds only if the H that it loses doesn't return. On Si₃N₄ the precursor is taken up by reacting (N–H* + CoCp₂ → N–Co(C₅H₅)* + CpH), at about 10^-8 s⁻¹. On Si₃N₄ that reaction may have an easier way than the one that is given, so the rate may be too low. Its calculated uptake is at least tenfold faster on Cu(111) by all 3 methods."}, "run_times": {"about": "Measured hours of all the calculations that this pair draws on, most of which other records share. A card is a GPU.", "programs": ["dft", "dft", "PET-MAD-S 1.6.0", "simple-dftd3 1.7"], "r²SCAN+rVV10": {"core_hours": 1438.63, "card_hours": 0.27}, "rev-vdW-DF2": {"core_hours": 46.23}, "optB88-vdW": {"core_hours": 47.53}, "HSE06-D3(BJ)": {"core_hours": 41.41}, "ωB97M-V": {"core_hours": 74.57}, "searches, and other runs": {"core_hours": 201.58, "card_hours": 0.14}}}